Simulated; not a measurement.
{"formula": "LaPt2In7", "space_group": "I4/mmm", "property": "surface energy and work function", "of": {"face": "(1 0 1)", "terminations": ["In, with Pt at 0.34 Å beneath it as cut", "In, with In at 0.50 Å and In at 0.99 Å beneath it as cut"]}, "method": {"name": "r²SCAN on a slab", "program": "dft", "known_error": "In our r²SCAN tests, work functions were 0.2 eV too low on average and up to 0.7 (37 faces of 16 crystals), and five elements' mean surface energies within 21% of measurement; compounds' are untested."}, "notes": ["The surface stress is rough: in our test on one face of a metal, it went from 0.8 to 1.9 N/m with the mesh and the thickness.", "The slab's two sides differ, so its energy and stress are their means, and any pair of numbers is in the order of the terminations.", "The slab is bare and stoichiometric. A learned potential (PET-OMat) chose its cut and starting positions, from which r²SCAN relaxed it, with its middle held. A reconstruction may have been missed, and no other thickness was tried.", "The values leave out spin–orbit coupling."], "caution": "Some of these results are doubtful; see the notes after them.", "values": {"mean_surface_energy_J_per_m2": 0.86, "work_function_eV": [3.92, 3.94], "mean_tensile_surface_stress_averaged_over_directions_N_per_m": 0.8, "outer_atoms_move_out_from_slab_middle_A": [{"In": -0.42}, {"In": -0.4}]}, "structure": {"cell": {"a": 4.661, "c": 21.851}, "sites": [["La", "2a", 0, 0, 0], ["Pt", "4e", 0, 0, 0.175], ["In", "2b", 0, 0, 0.5], ["In", "4d", 0, 0.5, 0.25], ["In", "8g", 0, 0.5, 0.1089]], "relaxed_in": "r²SCAN", "starting_structure": "a guess, made by putting other elements into another crystal's structure, and relaxing or resizing it with learned potentials", "slab": {"atoms": 30, "thickness_A": 13.7, "surface_cell": {"a": 4.66, "b": 11.41, "gamma": 101.8}}}, "ground_state": {"method": "r²SCAN", "program": "dft", "energy_above_hull_meV_per_atom": 0, "magnetic_order": "none"}, "notes_on_the_results": {"notes": ["Relaxing forms new In–In bonds of 3.06 Å in place of severed ones.", "It moves In atoms by up to 4.3 Å, so the values are of a face that has rearranged, and may no longer end as it was cut.", "The cut breaks 17.3 In–In (3.08 to 3.33 Å), 7.7 La–In (3.30 to 3.33 Å) and 7.7 Pt–In (2.74 to 2.85 Å) bonds per nm², for the two new faces together.", "Another cut of this face gives 0.9 J/m²."]}, "run_times": {"this_property": ["The learned potential PET-OMat, first guess at the structure, which DFT may not use (10 atoms): 8 s on 4 vCPUs (AMD EPYC).", "The learned potential PET-OMat, screening and relaxations of candidate slabs, 3 runs (at most 112 atoms): from 75 s (1 face) to 4.8 min (14 faces) on 16 vCPUs (AMD EPYC), summing to 7.3 min.", "r²SCAN relaxation in a fixed cell, 5 runs (cell with vacuum): from 38 s (20 atoms, 36 k-points, 4 steps) to 12 min (30 atoms, 32 k-points, 14 steps) on 16 vCPUs (Intel Xeon), summing to 30 min.", "r²SCAN single point, 10 runs: from 35 s (20 atoms, 81 k-points, cell with vacuum) to 4.1 min (60 atoms, 30 k-points, cell with vacuum) on 16 vCPUs (Intel Xeon), summing to 21 min.", "Together these used 16 vCPU-hours.", "These runs were for 5 cuts of its faces together."]}}